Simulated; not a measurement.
{"formula": "La2GeS", "space_group": "R-3m", "property": "relaxed structure and formation energy", "method": {"name": "r²SCAN+rVV10", "program": "dft"}, "notes": ["A learned potential took the relaxation's first steps, and DFT finished it. No distortion of lower symmetry was looked for, except any that an order of spins or orbitals brings, so the crystal may be unstable against one.", "The hull is built from a list of measured and predicted phases of these elements, in the same method. Most of those were relaxed by a learned potential and then loosely by DFT, which in a few left the potential's cell as it was.", "The states at the Fermi level are averaged over about 0.1 eV.", "The formation energy is relative to double hcp La, diamond Ge and orthorhombic S₈."], "structure": {"cell": {"a": 4.318, "c": 20.967}, "sites": [["La", "6c", 0, 0, 0.2501], ["Ge", "3a", 0, 0, 0], ["S", "3b", 0, 0, 0.5]], "relaxed_in": "r²SCAN+rVV10", "before_relaxation": {"source": "a calculated one from the Alexandria database", "space_group": "R-3m", "cell": {"a": 4.322, "c": 21.011}, "sites": [["La", "6c", 0, 0, 0.2494], ["Ge", "3a", 0, 0, 0], ["S", "3b", 0, 0, 0.5]]}}, "values": {"formation_energy_eV_per_atom": -1.721, "energy_above_hull_meV_per_atom": 37, "cohesive_energy_eV_per_atom": 5.62, "band_gap_eV": 0.0, "states_at_fermi_level_per_eV_per_atom": 0.23, "unenhanced_sommerfeld_coefficient_mJ_per_K2_per_mol_of_atoms": 0.53, "density_g_per_cm3": 5.63, "volume_Å3_per_atom": 28.21, "magnetic_order": "none", "dimensions_of_bonding": 3, "is_polar": false, "nearest_neighbours_Å": {"La–Ge": 3.04, "La–S": 3.05}, "neighbours": {"La": "3 Ge at 3.04 Å and 3 S at 3.05 Å", "Ge": "6 La at 3.04 Å [octahedron]", "S": "6 La at 3.05 Å [SLa₆ octahedron]"}, "lowest_mixture_of_other_formulas": [{"formula": "La3GeS2", "space_group": "Immm", "share_of_atoms": 0.75, "formation_energy_eV_per_atom": -2.019, "structure_is_by_analogy": true}, {"formula": "LaGe", "space_group": "Cmcm", "share_of_atoms": 0.25, "formation_energy_eV_per_atom": -0.961, "structure_is_from": "the Materials Project"}], "energy_above_that_mixture_meV_per_atom": 34}, "notes_on_the_results": {"notes": ["Through its 3 S, La shares edges with 3 La, and corners with 9 La (La–S–La 90 to 180°). That count leaves out Ge.", "The crystal lies 37 meV per atom above another structure of this formula, one from Alexandria in space group I4_1/amd. That structure has a formation energy of −1.758 eV per atom and 28.0 Å³ per atom, and is listed with 8 atoms in its primitive cell. On its own mesh of k-points, that structure's gap is zero in r²SCAN+rVV10.", "No lower state came from starting with parallel spins.", "It has no gap, as the valence and conduction bands overlap, by at least 0.24 eV."], "on_the_method": {"known_error": "On compounds with a large volume per atom in our tests, it missed measured formation enthalpies by 0.06 eV per atom and volumes by 1.7% on average. Its competing phases and elements may have used any of our builds. Put on one zero, their energies agreed within 0.13 meV per atom in nine of ten, but about one magnetic run in fifty ended in another state."}}, "run_times": {"relaxation_and_ground_state": ["The learned potential PET-MAD, first guess at the structure, which DFT may not use (4 atoms): 14 s on 4 vCPUs (AMD EPYC).", "r²SCAN+rVV10 single point, 4 runs (4 atoms): from 4 s (256 k-points, light settings) to 9 s (108 k-points, spin-polarised) on 4 vCPUs (AMD EPYC), summing to 24 s.", "r²SCAN+rVV10 relaxation (4 atoms, 392 k-points, 5 steps): 12 s on 4 vCPUs (AMD EPYC).", "r²SCAN+rVV10 relaxation (4 atoms, 2,048 k-points, 4 steps): 15 s on 16 vCPUs (AMD EPYC).", "r²SCAN+rVV10 single point with band energies, 3 runs (4 atoms, 500 k-points): from 9 s (bands at 35 k-points) to 13 s (bands at 213 k-points) on 4 vCPUs (AMD EPYC), summing to 31 s.", "r²SCAN+rVV10 single point with band energies (4 atoms, 500 k-points, bands at 665 k-points): 6 s on 16 vCPUs (AMD EPYC).", "Together these used 11 vCPU-minutes."]}}